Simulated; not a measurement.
{"formula": "Ca2NiRh", "space_group": "R3m", "property": "optical response and colour of a metal", "method": {"name": "r²SCAN+rVV10", "program": "dft", "known_error": "In our tests on 21 metals, its reflectance near 633 nm missed the measured one by 4 percentage points in the median, but by 19 to 28 in copper, TiN and AuAl₂, and in an earlier test by 38 in VN."}, "notes": ["The spectrum is that of independent particles, without local fields or spin–orbit coupling. The free electrons' damping isn't calculated, but taken as 0.1 eV. The transitions between bands are smeared by 0.1 eV, and their lifetimes, which would smooth peaks and dips, are left out.", "A reflectance is a flat surface's at normal incidence, and the colour is that of its mirror reflection in daylight. They and ε are means over polarisations. The film is free-standing and has that mean ε, and the sunlight is AM1.5G. The sphere is far smaller than the wavelength, and a value for a range is a mean over photon energy. The dip is the lowest clear local minimum from 390 to 750 nm, and its place is only rough.", "These are the figures of the magnetic order that is given, and can change much with that order. The plasma energy and colour can be far off if the moments are false. Local fields would change ε most for light polarised perpendicular to its layers.", "The lowest plasmon is taken as the first energy at which ε₁ rises through zero with an ε₂ under 2, or under 5 if that zero is sharp. The strongest peak of energy loss can lie far higher. Over 8 eV ε₁ often grazes zero, so the plasmon can be many eV wide, and another zero could have counted. Its energy hasn't been tested against measurement."], "caution": "The crystal's structure or ground state is in some doubt; see the notes after the results.", "values": {"unscreened_plasma_energy_of_free_electrons_eV": 3.14, "least_unscreened_plasma_energy_over_polarisations_eV": 2.94, "polarisation_of_plasmon_and_onset": "none, as they are those of the mean ε", "lowest_plasmon_eV": 9.47, "interband_onset_eV": null, "reflectance_percent": {"450 nm": 54, "550 nm": 47, "633 nm": 44, "650 nm": 43}, "permittivity_at_633_nm": {"ε1": 3.1, "ε2": 15}, "dip_in_reflectance": {"wavelength_nm": 670, "reflectance_percent": 42}, "interband_ε2": {"0.5 eV": 30, "0.75 eV": 26, "1 eV": 25, "1.25 eV": 17, "1.5 eV": 14, "2 eV": 16, "3 eV": 9.2, "5 eV": 3.3}, "colour_CIELAB": {"L*": 74, "a*": 1, "b*": -5, "C*": 5}, "sunlight_absorbed_by_an_opaque_piece_percent": 49, "daylight_through_a_10_nm_film_percent": 30, "width_of_hyperbolic_range_eV": 0.0, "absorption_of_a_small_sphere_in_water_um2_per_um3": {"400 to 700 nm": 20, "700 to 1350 nm": 9.2}, "mean_interband_ε2_from_800_to_2500_nm": 22}, "structure": {"cell": {"a": 4.085, "c": 21.912}, "sites": [["Ca", "3a", 0, 0, 0], ["Ca", "3a", 0, 0, 0.1657], ["Ni", "3a", 0, 0, 0.4159], ["Rh", "3a", 0, 0, 0.7498]], "relaxed_in": "r²SCAN+rVV10", "starting_structure": "a calculated one from the Alexandria database"}, "ground_state": {"method": "r²SCAN+rVV10", "program": "dft", "energy_above_hull_meV_per_atom": 85, "magnetic_order": "ferromagnetic", "kind_of_order_is_decided_in_this_method": false}, "notes_on_the_results": {"notes": ["The free electrons' plasma energy is 3.14 eV (3.2 across c and 2.9 along c). The mean ε₁ first rises through zero at 0.87 eV, but with an ε₂ of 26 that is too damped to count as a plasmon. The lowest zero that is sharp, or has little loss, is the plasmon at 9.47 eV. By axis, the lowest plasmons are: 6.97 eV (a zero at 0.75 eV is too damped) across c and none under 8 eV (a zero at 0.49 eV is too damped) along c.", "Up to 8 eV, the mean ε₂ of the transitions between bands has a local peak of 31 at 0.6 eV. It is already over 1 at 0.3 eV, the lowest energy that is looked at, so no onset is given. A clear window, in which it stays under 1 just above the plasmon, is looked for only where the plasmon lies under 5 eV.", "At 633 nm, by axis, ε is 2.7 + 20i across c and 3.8 + 7.0i along c. Depending on the polarisation, it reflects 51% across c and 30% along c, a contrast of 21 points.", "Between 0.5 and 5 eV, a small sphere of it in water absorbs with its most prominent peak at 4.60 eV, where its cross-section for each volume is 124 μm² per μm³ and ε is −2.7 + 2.8i for the polarisation that absorbs most. The sphere's plasmon needs ε₁ near −3.5 and a small ε₂.", "From 3.84 eV to 5.56 eV, ε₁ is negative for one polarisation and positive for another, and that is the widest of several such stretches. But to count as hyperbolic it has to be larger in size than ε₂ in both, and no such range is 0.05 eV wide. Within that stretch it comes nearest at 4.16 eV, where ε is −4.6 + 3.9i across c and 1.2 + 4.2i along c.", "The remaining notes are on the crystal's structure and ground state.", "The magnetic order is undecided, since the lowest states are too close to rank with confidence. DFT often gives a metal weak moments that the real one lacks, so this one's may not be real."]}, "run_times": {"this_property": ["r²SCAN+rVV10 single point with independent-particle optics (4 atoms, 2,048 k-points, 79 bands, k·p interpolation between the k-points, spin-polarised): 81 s on 16 vCPUs (AMD EPYC)."]}}